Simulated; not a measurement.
{"formula": "MgCoCr4O8", "space_group": "I-4m2", "property": "phonon spectrum", "method": {"name": "harmonic phonons by finite displacements in r²SCAN+U", "program": "The DFT code for the forces and phonopy 4.13 for the interpolation, with our own scripts for the force constants and sums", "known_error": "In our tests of r²SCAN on magnetic insulators, mostly with a U, the highest optical frequency at Γ, without any longitudinal shift, was typically 1% from the measured one and at worst 35% (17 crystals), and the entropy, which lacks the spins' part, up to 22% too low (4)."}, "notes": ["The force constants are from frozen waves at 6 distinct wavevectors, on a superlattice that is at least 11 Å across.", "Its magnetic state has less symmetry than its space group, as has any distortion that comes with it, which can split modes, and where it makes two kinds of one named point, the softer is listed.", "The LO–TO splitting is from Born charges and ε∞ found by perturbation theory with PBEsol+U, on the crystal as relaxed in PBEsol+U, with a U of 3.32 eV on Co and 2.8 eV on Cr, so the longitudinal modes and the highest frequency are less sure than the rest.", "The optical frequencies at Γ are without the shift of the longitudinal modes.", "The sums over the modes are given whether or not the crystal survives to each temperature, and leave out anharmonicity, thermal expansion and the spins' part.", "An instability between the calculated wavevectors could be missed, as could a weak one to a uniform strain.", "The Debye temperature is that of a Debye spectrum with the same mean frequency, and can lie far from the usual one, which rests on the sound waves.", "The dispersion's lines are in the reciprocal axes of the conventional cell, and run from Γ up to the wave that doubles the primitive cell. A point with * is interpolated, which is least sure for the lowest branches, and can make a real mode imaginary. At ζ = 0 the longitudinal modes have their shift for that direction. The moments make some equivalent directions unlike. Each line is only one of those, and its indices don't say which.", "Wavevectors q are in the reciprocal axes of the conventional cell.", "The remaining notes are on the crystal's structure and ground state.", "In our tests on oxides, the gap in r²SCAN with a U missed measured ones by 0.5 eV on average, and was about as often too wide as too narrow.", "r²SCAN+U can choose the wrong magnetic order, or give one to a crystal that really has none."], "caution": "The crystal's structure or ground state is in some doubt; see the notes after the results.", "structure": {"cell": {"a": 5.915, "c": 8.311}, "sites": [["Mg", "2a", 0, 0, 0], ["Co", "2c", 0, 0.5, 0.25], ["Cr", "8i", 0.2504, 0, 0.3743], ["O", "8i", 0.2263, 0, 0.6139], ["O", "8i", 0.2734, 0, 0.1347]], "relaxed_in": "r²SCAN+U (U = 2.3 eV on Co and 1 eV on Cr)", "starting_structure": "a calculated one from the Open Quantum Materials Database"}, "values": {"has_imaginary_modes": false, "highest_frequency_cm-1": 702, "optical_frequencies_at_gamma_cm-1": [198, 198, 202, 206, 207, 207, 268, 268, 279, 308, 315, 399, 400, 410, 426, 426, 427, 448, 449, 453, 454, 458, 465, 474, 474, 479, 486, 486, 526, 527, 529, 598, 602, 602, 618, 618, 623, 640, 685], "highest_longitudinal_frequency_at_gamma_cm-1": 700, "frequencies_at_zone_boundary_cm-1": {"q = (1/2, 0, 1/2)": [110, 112, 153, 158, 192, 192, 222, 229, 250, 271, 280, 298, 309, 313, 316, 381, 386, 424, 425, 436, 437, 452, 454, 459, 463, 465, 472, 474, 489, 490, 543, 544, 548, 571, 584, 588, 607, 610, 632, 636, 685, 702], "q = (0, 0, 1)": [144, 144, 158, 159, 198, 216, 216, 246, 262, 262, 267, 281, 281, 323, 357, 357, 378, 398, 433, 434, 446, 454, 458, 458, 460, 463, 477, 478, 481, 482, 564, 566, 570, 575, 577, 579, 604, 604, 647, 650, 657, 663], "q = (1/2, 1/2, 0)": [144, 150, 155, 158, 198, 215, 227, 250, 263, 265, 271, 281, 292, 324, 354, 356, 358, 378, 432, 436, 449, 451, 458, 458, 459, 463, 478, 481, 482, 483, 564, 566, 569, 575, 580, 581, 603, 612, 642, 650, 656, 666]}, "dispersion_cm-1": {"(ζ, 0, 0)": {"ζ = 0": [0, 0, 0, 198, 201, 202, 206, 207, 207, 268, 268, 279, 308, 315, 399, 405, 410, 426, 427, 427, 448, 449, 453, 454, 458, 465, 474, 479, 485, 486, 526, 527, 529, 556, 598, 602, 607, 618, 623, 640, 685, 699], "ζ = 1/2*": [101, 126, 167, 177, 189, 203, 220, 222, 242, 250, 264, 301, 314, 326, 347, 362, 380, 413, 425, 438, 442, 451, 453, 460, 463, 469, 473, 474, 481, 486, 548, 550, 553, 571, 581, 591, 605, 608, 637, 641, 678, 690], "ζ = 1": [144, 144, 158, 159, 198, 216, 216, 246, 262, 262, 267, 281, 281, 323, 357, 357, 378, 398, 433, 434, 446, 454, 458, 458, 460, 463, 477, 478, 481, 482, 564, 566, 570, 575, 577, 579, 604, 604, 647, 650, 657, 663]}, "(ζ, ζ, 0)": {"ζ = 0": [0, 0, 0, 198, 201, 202, 206, 207, 207, 268, 268, 279, 308, 315, 400, 405, 411, 426, 426, 427, 448, 449, 453, 454, 458, 465, 474, 479, 486, 486, 526, 527, 529, 556, 600, 602, 606, 618, 623, 640, 685, 698], "ζ = 1/4*": [86, 89, 145, 181, 184, 200, 219, 225, 228, 258, 268, 279, 301, 333, 376, 381, 383, 424, 431, 434, 435, 448, 454, 456, 464, 467, 470, 477, 481, 485, 539, 541, 549, 563, 594, 598, 611, 618, 627, 636, 680, 687], "ζ = 1/2": [144, 150, 155, 158, 198, 215, 227, 250, 263, 265, 271, 281, 292, 324, 354, 356, 358, 378, 432, 436, 449, 451, 458, 458, 459, 463, 478, 481, 482, 483, 564, 566, 569, 575, 580, 581, 603, 612, 642, 650, 656, 666]}, "(0, 0, ζ)": {"ζ = 0": [0, 0, 0, 198, 198, 205, 206, 207, 207, 268, 268, 281, 308, 315, 399, 400, 417, 426, 426, 427, 448, 449, 453, 454, 458, 465, 474, 474, 486, 486, 526, 527, 529, 556, 598, 602, 608, 617, 618, 640, 685, 700], "ζ = 1/2*": [90, 91, 147, 180, 182, 197, 217, 218, 226, 265, 266, 269, 294, 341, 378, 378, 395, 429, 432, 433, 434, 450, 456, 458, 466, 467, 472, 478, 479, 483, 537, 540, 549, 561, 595, 599, 613, 614, 628, 635, 680, 691], "ζ = 1": [144, 144, 158, 159, 198, 216, 216, 246, 262, 262, 267, 281, 281, 323, 357, 357, 378, 398, 433, 434, 446, 454, 458, 458, 460, 463, 477, 478, 481, 482, 564, 566, 570, 575, 577, 579, 604, 604, 647, 650, 657, 663]}}, "density_of_states": {"bin_width_cm-1": 40, "percent_of_modes": [0, 1, 2, 3, 6, 8, 6, 5, 4, 5, 7, 19, 5, 6, 9, 7, 4, 2]}, "mean_frequency_cm-1": 414, "mean_frequency_by_element_cm-1": {"Mg": 350, "Co": 216, "Cr": 324, "O": 491}, "debye_temperature_of_the_mean_frequency_K": 793, "widest_gap_cm-1": 34, "branch_groups": [{"branches": 30, "range_cm-1": [0, 492], "kinetic_energy_percent": {"O": 45, "Cr": 36}}, {"branches": 12, "range_cm-1": [526, 702], "kinetic_energy_percent": {"O": 87}}], "zero_point_energy_meV_per_atom": 76.9, "vibrational_free_energy_meV_per_atom": {"50 K": 77, "100 K": 76, "200 K": 71, "298 K": 60, "600 K": -9, "1000 K": -155}, "vibrational_entropy_J_per_K_mol_atoms": {"50 K": 0.4, "100 K": 2.2, "200 K": 8.1, "298 K": 14.3, "600 K": 28.8, "1000 K": 40.8}, "isochoric_heat_capacity_J_per_K_mol_atoms": {"50 K": 1.1, "100 K": 4.8, "200 K": 12.9, "298 K": 17.8, "600 K": 22.8, "1000 K": 24.1}, "isochoric_specific_heat_at_298_K_J_per_g_K": 0.595, "mean_on_site_force_constant_N_per_m": {"Mg": 198, "Co": 194, "Cr": 379, "O": 243}, "rms_displacement_along_one_axis_at_298_K_Å": {"Mg": 0.069, "Co": 0.067, "Cr": 0.057, "O": 0.067}, "rms_displacement_along_one_axis_at_0_K_Å": {"Mg": 0.048, "Co": 0.039, "Cr": 0.035, "O": 0.05}, "rms_displacement_by_axis_at_298_K_Å": {"Mg": {"c": 0.07, "perpendicular to c": 0.068}, "Co": {"c": 0.067, "perpendicular to c": 0.067}, "Cr": {"c": 0.058, "perpendicular to c": 0.057}, "O": {"c": 0.068, "perpendicular to c": 0.067}}}, "ground_state": {"method": "r²SCAN+U", "program": "dft", "energy_above_hull_meV_per_atom": 1, "magnetic_order": "antiferromagnetic"}, "notes_on_the_results": {"notes": ["The zone's boundary is listed only where a wave doubles the cell. The softest mode there has 53% of its kinetic energy on Cr, 31% on O and 14% on Co, and moves the atoms mostly perpendicular to c.", "The forces are those of its calculated antiferromagnetic order at 0 K.", "The remaining notes are on the crystal's structure and ground state.", "The crystal's structure is within 0.1 Å of space group F-43m.", "In rougher runs, whose k-points may differ, another magnetic order lies only 0.5 meV per Co or Cr atom above the one that is given, and has a gap in r²SCAN+U that is about 0.3 eV narrower.", "In its magnetic order, a distortion strains the crystal by up to 0.4% and shifts atoms by up to 0.01 Å, which is averaged out in the structure that is given."]}, "run_times": {"this_property": ["r²SCAN+U single point, 210 runs (spin-polarised): from 30 s (28 atoms, 64 k-points) to 2.5 min (56 atoms, 32 k-points) on 16 vCPUs (AMD EPYC), summing to 4.1 h.", "PBEsol+U single point, 2 runs (28 atoms, 32 k-points, spin-polarised): 24 to 27 s each on 4 vCPUs (AMD EPYC).", "PBEsol+U single point (28 atoms, 192 k-points, spin-polarised): 34 s on 16 vCPUs (AMD EPYC).", "PBEsol+U search for the lowest filling of the orbitals (28 atoms, 15 k-points, spin-polarised, light settings): 63 s on 4 vCPUs (AMD EPYC).", "PBEsol+U relaxation (28 atoms, 32 k-points, spin-polarised, 5 steps): 19 s on 16 vCPUs (AMD EPYC).", "PBEsol+U single point with band energies, 3 runs (28 atoms, 192 k-points, spin-polarised): from 40 s (bands at 43 k-points) to 54 s (bands at 87 k-points) on 16 vCPUs (AMD EPYC), summing to 2.3 min.", "PBEsol+U DFPT permittivity and Born charges with their ground state (28 atoms, 64 k-points, further k-points of its own for the field's response, spin-polarised): 62 s on 16 vCPUs (AMD EPYC).", "phonopy, phonon spectrum and thermal properties from given force constants (14 atoms): 6 s on 4 vCPUs (AMD EPYC).", "phonopy, phonon density of states from given force constants (14 atoms): 3 s on 4 vCPUs (AMD EPYC).", "phonopy, phonon dispersion from given force constants (14 atoms): 2 s on 4 vCPUs (AMD EPYC).", "Together these used 66 vCPU-hours."]}}